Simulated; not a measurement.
{"formula": "Cu(O2)(SeO3)", "space_group": "P2_12_12_1", "property": "band gap", "method": {"name": "HSE06, without phonons or spin–orbit coupling", "program": "dft", "known_error": "In our tests on nine magnetic oxides of copper, HSE06's gap was always wider than the measured one, by 1.4 eV on average."}, "notes": ["HSE06's band edges were sought on its k-mesh, at points where the ground state's bands lie at or near their edges, and where its own levels pointed to a narrower gap. So a place that symmetry doesn't fix is usually taken from those bands, and is only rough.", "Coordinates of k are in the reciprocal axes of the conventional cell.", "The remaining notes are on the crystal's structure and ground state.", "r²SCAN can choose the wrong magnetic order, or give one to a crystal that really has none."], "caution": "The crystal's structure or ground state is in some doubt; see the notes after the results.", "values": {"band_gap_eV": 2.36, "gap_type": "indirect", "valence_top_at": "zone-boundary point k = (0.5, 0, 0.5)", "conduction_bottom_at": "zone-boundary point k = (0, 0.5, 0)", "least_direct_gap_eV": 2.4, "least_direct_gap_at": "near k = (0.27, 0.33, 0)", "sizes_of_the_largest_moments_within_atomic_spheres_μB": {"Cu": 0.63, "O": 0.59}}, "structure": {"cell": {"a": 5.232, "b": 7.268, "c": 10.704}, "sites": [["Cu", "4a", 0.2571, 0.0343, 0.4028], ["Se", "4a", 0.0924, 0.1852, 0.1383], ["O", "4a", 0.0202, 0.0938, 0.2815], ["O", "4a", 0.0608, 0.7218, 0.9042], ["O", "4a", 0.0805, 0.6098, 0.8194], ["O", "4a", 0.0643, 0.9881, 0.0514], ["O", "4a", 0.2001, 0.7774, 0.3968]], "relaxed_in": "r²SCAN", "starting_structure": "a calculated one from the Alexandria database"}, "ground_state": {"method": "r²SCAN", "program": "dft", "energy_above_hull_meV_per_atom": 123, "band_gap_eV": 1.21, "magnetic_order": "antiferromagnetic"}, "notes_on_the_results": {"notes": ["The remaining notes are on the crystal's structure and ground state.", "Another structure of this formula, one from the Materials Project in space group P2_1/c, lies 39 meV per atom below the crystal."]}, "run_times": {"this_property": ["HSE06 single point with band energies (28 atoms, 16 k-points, bands at 8 k-points, spin-polarised): 2.1 min on 16 vCPUs (AMD EPYC)."]}}